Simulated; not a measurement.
{"formula": "Cs2AgYI6", "space_group": "Fm-3m", "property": "relaxed structure and formation energy", "method": {"name": "r²SCAN+rVV10", "program": "our DFT code"}, "notes": ["A learned potential took the relaxation's first steps, and DFT finished it. No distortion of lower symmetry was looked for, except any that an order of spins or orbitals brings, so the crystal may be unstable against one.", "The values with spin–orbit coupling rest on a further run, with no atom moved. All the others leave it out. In our tests on six compounds, our DFT code and VASP differed by 0.01 eV per atom on average in the coupling's effect on the formation energy.", "The hull is built from a list of measured and predicted phases of these elements, in the same method. Most of those were relaxed by a learned potential and then loosely by DFT, which in a few left the potential's cell as it was.", "In our tests the cohesive energies of 22 transition metals missed by 0.4 eV per atom on average, and a compound carries its elements' errors in proportion.", "The formation energy is relative to bcc Cs, fcc Ag, hcp Y (ferromagnetic in r²SCAN+rVV10, unlike the real metal; the moments lower that metal by about 40 meV per Y atom) and solid I₂.", "Our list of phases has no other structure of this formula, so none was compared.", "The relaxed crystal is itself among the listed phases, one from the Materials Project.", "r²SCAN+rVV10 puts Cu's and Ag's filled d levels too high, so such a compound's gap is typically 1 to 2 eV too narrow, and can close.", "With spin–orbit coupling a gap in r²SCAN+rVV10 is usually too narrow, so it needn't be nearer the real one than the gap without."], "structure": {"cell": {"a": 11.965}, "sites": [["Cs", "8c", 0.25, 0.25, 0.25], ["Ag", "4a", 0, 0, 0], ["Y", "4b", 0.5, 0.5, 0.5], ["I", "24e", 0.2494, 0, 0]], "relaxed_in": "r²SCAN+rVV10", "before_relaxation": {"source": "a calculated one from the Materials Project", "space_group": "Fm-3m", "cell": {"a": 12.196}, "sites": [["Cs", "8c", 0.25, 0.25, 0.25], ["Ag", "4a", 0, 0, 0], ["Y", "4b", 0.5, 0.5, 0.5], ["I", "24e", 0.251, 0, 0]]}}, "values": {"formation_energy_eV_per_atom": -1.435, "energy_above_hull_meV_per_atom": 17, "cohesive_energy_eV_per_atom": 3.21, "band_gap_eV": 3.12, "gap_is_direct": false, "least_direct_gap_eV": 3.31, "density_g_per_cm3": 4.75, "volume_Å3_per_atom": 42.83, "magnetic_order": "none", "formation_energy_with_spin_orbit_eV_per_atom": -1.419, "band_gap_with_spin_orbit_eV": 2.9, "least_direct_gap_with_spin_orbit_eV": 3.1, "dimensions_of_bonding": 3, "is_polar": false, "nearest_neighbours_Å": {"Ag–I": 2.98, "Y–I": 3.0, "Cs–I": 4.23}, "neighbours": {"Cs": "12 I at 4.23 Å [CsI₁₂ cuboctahedron]", "Ag": "6 I at 2.98 Å [AgI₆ octahedron]", "Y": "6 I at 3.00 Å [YI₆ octahedron]", "I": "1 Ag at 2.98 Å, 1 Y at 3.00 Å and 4 Cs at 4.23 Å"}, "lowest_mixture_of_other_formulas": [{"formula": "Cs3YI6", "space_group": "P4_2/m", "share_of_atoms": 0.667, "formation_energy_eV_per_atom": -1.773, "structure_is_by_analogy": true}, {"formula": "AgI", "space_group": "P6_3mc", "share_of_atoms": 0.2, "formation_energy_eV_per_atom": -0.269, "structure_is_from": "the Materials Project"}, {"formula": "YI3", "space_group": "R-3", "share_of_atoms": 0.133, "formation_energy_eV_per_atom": -1.624, "structure_is_from": "the Materials Project"}], "energy_above_that_mixture_meV_per_atom": 17}, "notes_on_the_results": {"notes": ["Through its 6 I, Ag shares corners with 6 Y. Through its 6 I, Y shares corners with 6 Ag. That count leaves out Cs.", "No moments survive from a start with parallel spins.", "The band gap is indirect, from L to X. The least direct gap lies at X."], "on_the_method": {"known_error": "On compounds with a large volume per atom in our tests, it missed measured formation enthalpies by 0.06 eV per atom and volumes by 1.7% on average. Its competing phases and elements may have used any of our builds. Put on one zero, their energies agreed within 0.13 meV per atom in nine of ten, but about one magnetic run in fifty ended in another state."}}, "run_times": {"relaxation_and_ground_state": ["Our DFT code, r²SCAN+rVV10 single point, 2 runs (10 atoms): 5 s (16 k-points) and 13 s (3×3×3 k-mesh, spin-polarised) on 4 vCPUs (Intel Xeon).", "Our DFT code, r²SCAN+rVV10 relaxation (10 atoms, 3×3×3 k-mesh, 5 steps): 16 s on 4 vCPUs (Intel Xeon).", "Our DFT code, r²SCAN+rVV10 relaxation (10 atoms, 5×5×5 k-mesh, 2 steps): 6 s on 16 vCPUs (Intel Xeon).", "Our DFT code, r²SCAN+rVV10 single point with band energies, 3 runs (10 atoms, 3×3×3 k-mesh): from 17 s (bands at 22 k-points) to 25 s (bands at 28 k-points) on 4 vCPUs (Intel Xeon), summing to 59 s.", "Our DFT code, r²SCAN+rVV10+SOC single point with band energies, 2 runs (10 atoms, 16 k-points): 5 s (with a search for the band edges over many further k-points) and 16 s (bands at 6 k-points) on 16 vCPUs.", "Together these used 13 vCPU-minutes."]}}